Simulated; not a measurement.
{"formula": "MoSeBr3", "space_group": "P2/c", "property": "electric field gradients and quadrupole couplings", "method": {"name": "r²SCAN+U+rVV10 (U = 2.7 eV on Mo)", "program": "dft", "known_error": "In our tests on 74 crystals, none a known magnet or with a U, 83 quadrupole couplings lay typically 10% from the measured ones, but small ones can be far off, and in four salts with nearly degenerate d orbitals Fe's Mössbauer splittings were mostly 1.6 to 3 times too large."}, "notes": ["The gradients are for atoms at rest. Vzz is the tensor's principal value of largest size. A coupling is the size of eQVzz/h, for the isotope's tabulated quadrupole moment Q (Stone, IAEA, INDC(NDS)-0833, 2021). A site's number counts its element's sites in the structure's order.", "The gradients are those of the magnetic state, whose order, uneven filling of the orbitals or slight distortion can give a site a gradient or an asymmetry that the structure's symmetry forbids. Where it makes a site's atoms differ, the largest is given. An NQR line leaves out the hyperfine field of that order, which would split it.", "The remaining notes are on the crystal's structure and ground state.", "r²SCAN+U+rVV10 can choose the wrong magnetic order, or give one to a crystal that really has none."], "caution": "The crystal's structure or ground state is in some doubt; see the notes after the results.", "values": {"sites": {"Mo": {"Vzz_1e21_V_per_m2": -3.14, "asymmetry": 0.25, "isotope": "95Mo", "quadrupole_coupling_size_MHz": 1.67, "highest_NQR_line_MHz": 0.496}, "Se": {"Vzz_1e21_V_per_m2": 27.5, "asymmetry": 0.07}, "Br1": {"Vzz_1e21_V_per_m2": -30.5, "asymmetry": 0.41, "Vzz_axis": "at 89° to its shortest bond (to Mo)", "isotope": "79Br", "quadrupole_coupling_size_MHz": 228, "highest_NQR_line_MHz": 117}, "Br2": {"Vzz_1e21_V_per_m2": -33.1, "asymmetry": 0.52, "Vzz_axis": "at 85° to its shortest bond (to Mo)", "isotope": "79Br", "quadrupole_coupling_size_MHz": 247, "highest_NQR_line_MHz": 129}, "Br3": {"Vzz_1e21_V_per_m2": 33.8, "asymmetry": 0.24, "Vzz_axis": "towards a neighbouring Mo", "isotope": "79Br", "quadrupole_coupling_size_MHz": 252, "highest_NQR_line_MHz": 127}}}, "structure": {"cell": {"a": 6.579, "b": 6.75, "c": 12.799, "beta": 99.83}, "sites": [["Mo", "4g", 0.069, 0.1218, 0.1441], ["Se", "4g", 0.1673, 0.3909, 0.2929], ["Br", "4g", 0.1501, 0.2022, 0.5433], ["Br", "4g", 0.2554, 0.0805, 0.8067], ["Br", "4g", 0.3673, 0.2905, 0.0737]], "relaxed_in": "r²SCAN+U+rVV10 (U = 2.7 eV on Mo)", "starting_structure": "a calculated one from the Open Quantum Materials Database"}, "ground_state": {"method": "r²SCAN+U+rVV10", "program": "dft", "energy_above_hull_meV_per_atom": 160, "magnetic_order": "antiferromagnetic"}, "notes_on_the_results": {"notes": ["By Löwdin's projections, Br1's p orbital along the axis of Vzz holds 1.93 electrons, and the two across it 1.67 each on average; Br2's p orbital along the axis of Vzz holds 1.93 electrons, and the two across it 1.67 each on average; Br3's p orbital along the axis of Vzz holds 1.60 electrons, and the two across it 1.91 each on average. These counts move charge from anions to cations, so they compare only between sites with like neighbours, and to about 0.03 electron. In our tests such counts followed large changes of a gradient, but not always those of about 10%.", "The remaining notes are on the crystal's structure and ground state.", "The electrons with a U may settle in several states, and this is the lowest that a search found in this cell.", "A U works against bonds between atoms of Mo or W, and favours moments in their place. In this crystal, atoms of Mo or W have moments, and their polyhedra share edges or faces. Not all such neighbours really bond. But if these do, their moments, their couplings and the gap may be false, and a form with shorter bonds may be more stable.", "The gap in r²SCAN+U+rVV10 may be too narrow, but a U on Mo or W can also open a gap in a crystal that is really a metal."]}, "run_times": {"this_property": ["r²SCAN+U+rVV10 single point with electric field gradients (40 atoms, 45 k-points, spin-polarised): 1.9 min on 16 vCPUs (Intel Xeon).", "r²SCAN+U+rVV10 single point (40 atoms, 45 k-points, spin-polarised): 80 s on 16 vCPUs (AMD EPYC).", "Together these used 52 vCPU-minutes."]}}